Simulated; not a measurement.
{"material": "V₃Rh on AlGaN₂(000-1)", "family": "contacts to nitride semiconductors", "design": {"semiconductor": "AlGaN2", "face": "(000-1)", "contact": "V3Rh"}, "name": "V₃Rh on AlGaN₂(000-1)", "semiconductor": "AlGaN2", "semiconductor_face": "(000-1)", "contact": "V3Rh", "contact_structure": "relaxed from COD 1538188", "contact_space_group": "Pm-3n", "spin": "none, so any magnetic order is left out", "terminating_element": null, "segregated_element": null, "method": "Periodic cells of alternating semiconductor and contact, each with two interfaces and its own orientation of the contact, which takes the strain. The learned potential PET-MAD chose each cell's endings and arrangement. Our DFT code then relaxed all but the semiconductor's middle in r²SCAN (PAW, 480 eV). A barrier joins r²SCAN's Fermi level to the bulk's HSE06 band edges through the electrostatic potential in that middle, with spin–orbit coupling in the valence edge. It is the named face's, and the interface energy is the mean of that face's and the opposite one's. The interface energy is against the bulk semiconductor and the strained contact, whose strain energy is the learned potential's, at the chemical potentials given, which are in the middle of any range that is left free, and against the pure element for any added atoms. That with no reservoir has each cell at the potentials that favour it least, of those that the two crystals allow with the difference between the two mixed elements held as given. A relaxation has settled once its forces are under 0.12 eV/Å and the next step promises under 0.03 eV, or once they are under 0.35 eV/Å and two steps have gained under 0.03 eV.", "check_against_measurements": {"summary": "This method failed its comparison with measurements on such contacts. Against published electron barriers of 13 contacts on GaN and AlN, it was 1.16 eV off (root mean square), though studies of n-type and p-type layers differ by more than that among themselves. Within one study, the difference between two contacts was 1.00 eV off, which is worse than the 0.42 eV of predicting none. AlGaN₂, BN, most compounds and interface energies are unchecked. That comparison came before the search was made to favour stoichiometric faces, and a rerun of most of its cases was still worse than predicting none. The calculated gaps of GaN and AlN are 3.15 and 5.61 eV, against a measured 3.43 (Liu et al., MRS Proceedings) and 6.02 (Physical Review B 82, 075208, 2010). So these values are this method's, and aren't known to be a real contact's.", "properties": {}}, "notes": ["with one cell, the barrier is that of the arrangement found, and another search could give a different one", "across this face the ordered alloy is a stack of pure planes, and each face is tried with only three of its four endings, so which parent compound's layer the contact meets, and a surplus of up to a plane, needn't be a preference", "on this polar face the barrier is rough, as the potential's slope in the semiconductor's middle is followed in a straight line to the face", "every interface is clean and at 0 K; the search lets the outer 3 to 4 Å of each crystal mix, which for a reactive metal can take up most or all of the contact, as that may be only 11 Å thick", "the search is short and can miss the lowest arrangement, and the barriers have no image lowering or band bending", "the k-mesh is shifted to leave out the zone's centre, so states at a band's very edge aren't sampled; a negative barrier means that the Fermi level lies in the band, and its size is rough", "VASP supplied the band edges' small steps from the k-mesh to the true extrema, and the spin–orbit shift", "the two mixed elements' chemical potentials differ as the energies of formation of AlN and GaN do, or as nearly as the contact allows", "in choosing the cells, any more or less N than a stoichiometric face has was priced at whichever end of the semiconductor's range of chemical potentials favours it least", "AlGaN₂ is an ordered crystal, which stands for the alloy with equal parts", "the search could add or remove outer atoms, so the element that meets the contact needn't be the one that usually ends this face"], "caution": "Some of these results are doubtful; see the notes after them.", "electron_barrier_eV": 2.05, "hole_barrier_eV": 2.13, "hse06_band_gap_eV": 4.18, "interface_energy_J_per_m2": 0.85, "interface_energy_with_no_reservoir_J_per_m2": 1.68, "values_are": "means over the cells", "cells_without_a_result": 0, "barrier_standard_error_eV": 0.27, "barrier_standard_error_is": "from the 0.27 eV by which such a contact's cells usually scatter", "chemical_potentials_against_the_elements_eV": {"Al": -2.6, "Ga": -0.65, "N": -0.65, "V": -0.24, "Rh": -0.73}, "cells": [{"contact_face": "(111)", "contact_strains_percent": [-6.3, -6.3], "area_angstrom2": 34.3, "formula": "Al16Ga17N37Rh8V28", "electron_barrier_eV": 2.05, "hole_barrier_eV": 2.13, "interface_energy_J_per_m2": 0.85, "rough_electron_barrier_at_the_opposite_face_eV": 0.34, "k_mesh": [6, 6, 1], "largest_force_eV_per_angstrom": 0.097, "relaxation_settled": true, "thickest_mixed_layer_angstrom": 0.7, "contact_atoms": 36, "contact_atoms_over_3.6_angstrom_from_the_semiconductors": 19, "structure_from_the_learned_potential": {"lattice_angstrom": [[6.291, 0.0, 0.0], [3.145, 5.448, 0.0], [1.989, -0.408, 35.586]], "species": ["V", "V", "V", "Rh", "V", "V", "V", "V", "V", "V", "N", "N", "N", "V", "N", "Ga", "N", "Ga", "Ga", "Ga", "N", "N", "N", "Al", "Al", "Al", "Al", "N", "N", "N", "N", "Ga", "Ga", "Ga", "Ga", "N", "N", "N", "N", "Al", "Al", "Al", "Al", "N", "N", "N", "N", "Ga", "Ga", "Ga", "Ga", "N", "N", "N", "N", "Al", "Al", "Al", "Al", "N", "N", "N", "N", "Ga", "Ga", "Ga", "Ga", "N", "N", "N", "N", "Al", "Al", "Al", "Al", "N", "N", "N", "N", "Ga", "V", "Rh", "V", "N", "Rh", "V", "V", "V", "V", "Rh", "V", "V", "V", "Rh", "V", "V", "V", "Rh", "V", "V", "V", "Rh", "V", "V", "V", "Rh"], "cartesian_positions_angstrom": [[4.693, 1.843, -13.412], [2.4, 0.46, -13.404], [2.351, 3.135, -13.41], [6.292, 3.626, -12.709], [4.74, 0.05, -11.957], [3.875, 4.076, -11.954], [0.829, 1.313, -11.954], [5.043, 2.46, -10.606], [5.905, 5.295, -10.6], [7.928, 3.133, -10.6], [4.486, 0.691, -9.966], [3.448, 3.534, -9.965], [1.508, 1.214, -9.96], [3.147, 5.447, -9.939], [6.291, 3.627, -9.749], [6.292, 3.63, -7.849], [6.292, -0.002, -7.399], [3.208, 3.575, -7.936], [1.591, 0.988, -7.933], [4.641, 0.881, -7.936], [7.901, 2.761, -7.26], [6.242, 5.458, -7.26], [4.734, 2.672, -7.261], [0.001, -0.001, -5.402], [7.877, 2.733, -5.353], [6.279, 5.452, -5.353], [4.723, 2.709, -5.354], [4.721, 0.892, -4.835], [6.291, 3.631, -4.831], [1.559, 0.912, -4.835], [3.158, 3.64, -4.834], [4.718, 0.908, -2.846], [6.291, 3.632, -2.846], [1.573, 0.908, -2.846], [3.145, 3.632, -2.846], [0.0, 0.0, -2.178], [7.864, 2.724, -2.178], [6.291, 5.448, -2.178], [4.718, 2.724, -2.178], [0.0, 0.0, -0.286], [7.864, 2.724, -0.286], [6.291, 5.448, -0.286], [4.718, 2.724, -0.286], [4.718, 0.908, 0.286], [6.291, 3.632, 0.286], [1.573, 0.908, 0.286], [3.145, 3.632, 0.286], [4.718, 0.908, 2.252], [6.291, 3.632, 2.252], [1.573, 0.908, 2.252], [3.145, 3.632, 2.252], [0.0, 0.0, 2.919], [7.864, 2.724, 2.919], [6.291, 5.448, 2.919], [4.718, 2.724, 2.919], [0.002, 0.001, 4.804], [7.864, 2.723, 4.812], [6.291, 5.447, 4.81], [4.721, 2.728, 4.809], [4.72, 0.909, 5.384], [6.292, 3.632, 5.398], [1.57, 0.904, 5.395], [3.146, 3.635, 5.39], [4.719, 0.909, 7.331], [3.138, 3.642, 7.341], [1.57, 0.897, 7.354], [6.302, 3.636, 7.358], [1.586, 2.713, 8.013], [4.708, 2.725, 8.01], [3.159, 0.012, 8.018], [9.418, 5.45, 8.052], [4.72, 2.736, 9.867], [1.585, 2.667, 9.89], [3.148, 0.033, 9.902], [6.291, 0.038, 9.952], [6.322, 3.631, 10.321], [1.577, 0.882, 10.454], [3.13, 3.636, 10.52], [4.715, 0.96, 10.596], [6.185, 3.602, 12.21], [3.349, 3.649, 12.402], [1.637, 0.198, 12.545], [4.675, 1.329, 12.553], [2.989, 1.896, 13.088], [7.918, 4.768, 13.751], [7.545, 2.317, 13.956], [5.524, 3.714, 14.62], [3.722, 5.25, 14.826], [2.973, 0.896, 14.837], [5.214, 1.45, 15.54], [1.262, 1.905, 16.424], [3.432, 3.226, 16.242], [7.471, 4.464, 16.27], [5.146, 5.012, 17.014], [3.608, 1.396, 17.729], [5.876, 2.76, 17.794], [5.912, 0.039, 17.749], [1.993, 3.231, 18.548], [4.366, 3.69, 19.213], [6.692, 5.046, 19.226], [1.212, 0.919, 19.214], [5.138, 1.398, 19.964], [6.722, 3.216, 20.716], [2.768, 4.58, 20.728], [2.78, 1.871, 20.714], [5.136, 5.036, 21.434]]}, "structure_relaxed_in_r2scan": {"lattice_angstrom": [[6.291, 0.0, 0.0], [3.145, 5.448, 0.0], [1.975, -0.392, 35.639]], "species": ["V", "V", "V", "Rh", "V", "V", "V", "V", "V", "V", "N", "N", "N", "V", "N", "Ga", "N", "Ga", "Ga", "Ga", "N", "N", "N", "Al", "Al", "Al", "Al", "N", "N", "N", "N", "Ga", "Ga", "Ga", "Ga", "N", "N", "N", "N", "Al", "Al", "Al", "Al", "N", "N", "N", "N", "Ga", "Ga", "Ga", "Ga", "N", "N", "N", "N", "Al", "Al", "Al", "Al", "N", "N", "N", "N", "Ga", "Ga", "Ga", "Ga", "N", "N", "N", "N", "Al", "Al", "Al", "Al", "N", "N", "N", "N", "Ga", "V", "Rh", "V", "N", "Rh", "V", "V", "V", "V", "Rh", "V", "V", "V", "Rh", "V", "V", "V", "Rh", "V", "V", "V", "Rh", "V", "V", "V", "Rh"], "cartesian_positions_angstrom": [[4.662, 1.867, -13.471], [2.435, 0.488, -13.455], [2.353, 3.1, -13.464], [6.292, 3.632, -12.799], [4.735, 0.022, -11.99], [3.908, 4.088, -11.988], [0.798, 1.336, -11.987], [5.05, 2.487, -10.659], [5.918, 5.287, -10.658], [7.907, 3.129, -10.659], [4.493, 0.735, -9.943], [3.409, 3.525, -9.942], [1.534, 1.19, -9.941], [3.144, 5.449, -10.036], [6.292, 3.635, -9.754], [6.291, 3.632, -7.863], [6.29, 0.0, -7.389], [3.204, 3.575, -7.961], [1.593, 0.987, -7.96], [4.639, 0.886, -7.961], [7.897, 2.76, -7.25], [6.243, 5.459, -7.25], [4.733, 2.677, -7.25], [-0.0, -0.0, -5.421], [7.875, 2.733, -5.363], [6.277, 5.453, -5.363], [4.72, 2.71, -5.363], [4.721, 0.894, -4.819], [6.291, 3.632, -4.813], [1.558, 0.912, -4.819], [3.156, 3.642, -4.819], [4.718, 0.908, -2.846], [6.291, 3.632, -2.846], [1.573, 0.908, -2.846], [3.145, 3.632, -2.846], [0.0, 0.0, -2.178], [7.864, 2.724, -2.178], [6.291, 5.448, -2.178], [4.718, 2.724, -2.178], [0.0, 0.0, -0.286], [7.864, 2.724, -0.286], [6.291, 5.448, -0.286], [4.718, 2.724, -0.286], [4.718, 0.908, 0.286], [6.291, 3.632, 0.286], [1.573, 0.908, 0.286], [3.145, 3.632, 0.286], [4.718, 0.908, 2.252], [6.291, 3.632, 2.252], [1.573, 0.908, 2.252], [3.145, 3.632, 2.252], [0.0, 0.0, 2.919], [7.864, 2.724, 2.919], [6.291, 5.448, 2.919], [4.718, 2.724, 2.919], [0.003, -0.003, 4.813], [7.864, 2.718, 4.821], [6.291, 5.443, 4.82], [4.721, 2.724, 4.818], [4.722, 0.906, 5.373], [6.294, 3.628, 5.389], [1.572, 0.9, 5.389], [3.147, 3.631, 5.38], [4.725, 0.901, 7.332], [3.14, 3.634, 7.344], [1.573, 0.886, 7.364], [6.306, 3.627, 7.363], [1.59, 2.704, 7.997], [4.712, 2.718, 7.989], [3.167, 0.0, 7.997], [9.42, 5.44, 8.034], [4.722, 2.727, 9.868], [1.584, 2.654, 9.895], [3.162, 0.018, 9.903], [6.296, 0.026, 9.959], [6.324, 3.617, 10.314], [1.59, 0.859, 10.423], [3.13, 3.626, 10.5], [4.721, 0.951, 10.57], [6.15, 3.624, 12.21], [3.331, 3.628, 12.389], [1.613, 0.237, 12.572], [4.694, 1.337, 12.53], [2.995, 1.91, 13.088], [7.906, 4.77, 13.715], [7.489, 2.316, 14.001], [5.575, 3.746, 14.674], [3.704, 5.264, 14.851], [2.991, 0.941, 14.83], [5.202, 1.466, 15.546], [1.24, 1.921, 16.455], [3.398, 3.256, 16.216], [7.45, 4.468, 16.252], [5.136, 5.035, 17.024], [3.588, 1.394, 17.717], [5.851, 2.795, 17.808], [5.908, 0.059, 17.733], [1.985, 3.253, 18.555], [4.322, 3.713, 19.228], [6.695, 5.068, 19.224], [1.196, 0.959, 19.218], [5.118, 1.426, 19.943], [6.696, 3.27, 20.698], [2.782, 4.606, 20.725], [2.745, 1.858, 20.71], [5.122, 5.053, 21.442]]}}], "notes_on_the_results": {"notes": ["in cell 1 the two interfaces together hold much more N than the semiconductor's formula gives, as the search could add and remove atoms; a real contact with less N to draw on could have another barrier", "the search could add or remove atoms at the chemical potentials given, as if from a reservoir, and the interface energy includes what that gained; had the two crystals been their only source, with pure elements left over or the alloy's proportions shifted, the same cells would give 1.68 J/m², or less if those elements reacted in turn"]}, "run_times": ["structure search with the learned potential PET-MAD, 2 runs (106 atoms): 613 to 764 s each on 16 vCPUs (AMD EPYC).", "r²SCAN relaxation in our DFT code (106 atoms): 328 s on 16 vCPUs (AMD EPYC).", "r²SCAN single point in our DFT code (106 atoms): 1,238 s on 16 vCPUs (Intel Xeon)."]}